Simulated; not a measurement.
{"what": "The least recoil energy that knocks Cl off a surface, as in sputtering and in the ion step of plasma atomic layer etching", "surface": "bare W(110), then modified (added Cl: 4 in the cell, or 4.7 per nm²)", "kick": "It's given to the Cl atom, along the outward normal.", "series": "Other records change the material, its ending, the modifier, its coverage, the kicked atoms or the angle.", "method": "Born–Oppenheimer molecular dynamics in plane-wave PAW DFT, with r²SCAN in VASP, a cutoff of 400 eV and no dipole correction. It has a shifted 2×2 mesh, Gaussian smearing of 0.2 eV, whose free energy it follows, and the PAW files Cl and W.", "search": "The kicked atoms are given one common velocity, and the rest start still, at 0 K. Velocity Verlet moves them on VASP's forces, with no thermostat and a time step that keeps each move under about 0.1 Å. As bonds stretch, the electrons are solved again from spin-polarised starts, and a lower state is taken. A trial near the threshold then goes back to about where that state became the lower. The energy that it still gains is added to the outward motion of the kicked atoms and their ligands. A trial ends once the leading atom has turned back, or has come clear, with whatever it carries, by 2.5 Å more than the covalent radii's sum and at least 4 Å, or by 0.8 Å less once it's over the whole slab and pulled by under 0.2 eV/Å. One that does neither in 1.6 ps or 700 steps, or that nears the slab's next image, counts as not leaving. One that is clear counts as leaving if it has energy to spare. That is its kinetic energy along the normal, less the binding that remains and the numerical drift of the total energy, of which a hot molecule, or one with atoms that weren't kicked, is charged only its rise's share. The binding comes from the slab and the fragment calculated apart, each neutral and as it stands. Kicks are tried until one that takes it off and one that doesn't lie within 6%. That assumes that a stronger kick never does less, which can fail where the atom runs into others or can take them with it. Where that seemed likely, a weaker kick was tried too.", "limits": "This is one site and one direction, and counts only the first flight. What leaves is taken to be neutral, and the electrons stay in their lowest state that was found. Their total spin is free to change, which a real flight may be too quick for, and would then cost more. There are no vibrations, which would spread the threshold, and no spin–orbit coupling, which would lower it for a heavy open-shell atom. It isn't the ion energy at which sputtering begins, since an ion passes on only part of its energy, and that has to be turned outwards.", "check_against_measurements": "Three thresholds in r²SCAN were checked against electron-beam damage. A threshold's largest part is the energy to free an atom, which was checked by 24 elements' cohesive energies, without zero-point or spin–orbit terms. In r²SCAN those are a mean of 0.36 eV (6%) off, and the differences between elements 0.51 eV (25%), of which 94% have the right sign. The three thresholds meet the marks that were set beforehand, but those differences miss theirs, of 20%, so a comparison between elemental solids is rough. Its bonds to other elements weren't checked.", "slab": "W₆₀Cl₄, over 85 Å². The slab was cut from the bulk crystal, with 5 atomic layers. The lowest 2 are held at the bulk's places. The modified layer is the lowest, in r²SCAN+rVV10 in our DFT code, of those that learned potentials proposed after 8,152 trial structures. A plasma leaves a layer that is less ordered, and often thicker. Its lattice is r²SCAN+rVV10's, from our DFT code. Its free atoms were relaxed in r²SCAN in VASP, to a largest force of 0.04 eV/Å.", "threshold_in_r²SCAN": {"eV": 4.33, "between_eV": [4.225, 4.457], "found": "where the spare energy vanishes, by interpolation", "the_Cl_leaves_just_above_it_as": "Cl", "ratio_to_the_frozen_removal_energy": 1.02}, "the_kicked_atoms": {"about": "In r²SCAN, before the kick. Bonds are judged by distance, up to 1.25 times the covalent radii's sum, but none is counted between a compound's cations, and only one for an H on a non-metal. Bader's charges scatter by about 0.1 e between like atoms.", "kicked_mass_Da": 35.5, "depth_of_the_Cl_under_the_highest_atom_Å": 0.0, "bonds_to_the_rest_Å": {"Cl–W": [2.49, 2.55, 2.62]}, "Bader_charges_e": {"the_kicked_Cl": -0.59, "mean_of_the_atoms_that_hold_it": {"W": 0.17}}}, "frozen_removal_energy": {"about": "The energy to take the kicked atoms far away with every atom frozen, theirs and the slab's, as single points on the r²SCAN structure. The slab and the free atoms are each neutral, and each the lowest that a few starting spins led to. The other methods start from r²SCAN's electronic states, and only rVV10 has long-range dispersion. Nothing relaxes, so it's more than a desorption energy.", "eV": {"r²SCAN": 4.26, "r²SCAN+rVV10": 4.45, "PBEsol": 4.59, "RPBE": 3.69}, "the_methods": "agree that it costs energy", "spread_eV": 0.89, "spread_%_of_r²SCAN's": 21.0, "moments_in_r²SCAN_μB": {"free Cl": 1, "the slab that is left": 0.0}}, "trials_in_r²SCAN": [{"kick_eV": 4.225, "outcome": "Cl comes clear, but would fall back", "after_fs": 110, "steps_calculated": 36, "highest_rise_Å": 3.11, "kinetic_energy_along_the_normal_eV": 0.52, "binding_that_remains_eV": 0.63, "spare_eV": -0.1, "drift_of_the_total_energy_%_of_the_kick": -0.3}, {"kick_eV": 4.457, "outcome": "Cl leaves", "after_fs": 99, "steps_calculated": 35, "highest_rise_Å": 3.07, "kinetic_energy_along_the_normal_eV": 0.75, "binding_that_remains_eV": 0.64, "spare_eV": 0.13, "drift_of_the_total_energy_%_of_the_kick": -0.5}, {"kick_eV": 6.263, "outcome": "Cl leaves", "after_fs": 69, "steps_calculated": 35, "highest_rise_Å": 3.12, "kinetic_energy_along_the_normal_eV": 2.59, "binding_that_remains_eV": 0.67, "spare_eV": 1.96, "gained_by_changes_of_spin_state_eV": 0.01, "drift_of_the_total_energy_%_of_the_kick": -0.6}], "the_slowest_flight_that_left": {"about": "In r²SCAN, after the kick of 4.457 eV. The rise, the kinetic energy and the pull are along the normal, for the centre of mass of the kicked atoms with any ligands that hung on them, less any that have broken away. Their moment is that within the PAW spheres, which hold only part of it.", "columns": ["fs", "rise_Å", "kinetic_energy_eV", "the_cell's_potential_energy_eV", "pull_back_eV_per_Å", "moment_μB"], "rows": [[10.52, 0.5, 3.83, 0.63, 1.95, 0.0], [23.13, 1.04, 2.79, 1.64, 1.81, 0.0], [38.07, 1.57, 1.94, 2.46, 1.4, 0.0], [52.86, 2.01, 1.4, 2.96, 1.02, 0.0], [73.99, 2.54, 0.98, 3.36, 0.56, 0.0], [98.76, 3.07, 0.75, 3.59, 0.32, 0.0]], "hardest_pull_eV_per_Å": 2.0, "at_a_rise_of_Å": 0.68, "as_Cl_comes_clear": {"angle_from_the_normal_deg": 4, "kinetic_energy_of_its_sideways_motion_eV": 0.0, "kinetic_energy_of_the_slab_eV": 0.09, "largest_move_of_an_atom_of_the_slab_Å": 0.12}}, "least_energy_of_a_particle_that_could_give_the_kick": {"about": "By the kinematics of one elastic head-on collision, from the r²SCAN threshold. They hold only for one direct hit from behind the atom, as by an electron that has crossed a thin foil, and aren't thresholds for a plasma's ions.", "an_ion_eV": {"He": 11.9, "Ne": 4.68, "Ar": 4.34, "Kr": 5.18, "Xe": 6.46}, "an_electron_keV": 65.7}, "tests_of_the_method": {"The frozen removal energy in r²SCAN on a shifted 4×4 mesh": {"eV": 4.23, "difference_eV": -0.03, "difference_%": -0.8}}, "structure": {"about": "In Å, with atoms counted from 0.", "cell": [[10.485, 0.0, 0.0], [-3.813, 8.088, 0.0], [0.0, 0.0, 24.8]], "symbols": ["W", "W", "W", "W", "W", "W", "W", "W", "W", "W", "W", "W", "W", "W", "W", "W", "W", "W", "W", "W", "W", "W", "W", "W", "W", "W", "W", "W", "W", "W", "W", "W", "W", "W", "W", "W", "W", "W", "W", "W", "W", "W", "W", "W", "W", "W", "W", "W", "W", "W", "W", "W", "W", "W", "W", "W", "W", "W", "W", "W", "Cl", "Cl", "Cl", "Cl"], "positions": [[-0.477, 4.718, 2.0], [0.0, 7.414, 2.0], [1.43, 0.674, 2.0], [1.906, 3.37, 2.0], [2.383, 6.066, 2.0], [4.289, 2.022, 2.0], [4.766, 4.718, 2.0], [5.242, 7.414, 2.0], [6.672, 0.674, 2.0], [7.149, 3.37, 2.0], [-2.86, 6.066, 2.0], [-0.953, 2.022, 2.0], [0.953, 5.392, 4.235], [5.242, 0.0, 4.235], [2.86, 1.348, 4.235], [3.336, 4.044, 4.235], [3.813, 6.74, 4.235], [5.719, 2.696, 4.235], [6.196, 5.392, 4.235], [0.0, 0.0, 4.235], [8.102, 1.348, 4.235], [-1.906, 4.044, 4.235], [-1.43, 6.74, 4.235], [0.477, 2.696, 4.235], [2.385, 6.063, 6.466], [6.67, 0.678, 6.471], [4.29, 2.022, 6.467], [4.768, 4.718, 6.469], [5.239, 7.416, 6.47], [7.149, 3.368, 6.471], [-2.86, 6.065, 6.47], [1.429, 0.67, 6.467], [-0.954, 2.026, 6.468], [-0.479, 4.717, 6.467], [0.0, 7.411, 6.471], [1.909, 3.367, 6.47], [3.813, 6.738, 8.7], [8.093, 1.369, 8.721], [5.71, 2.702, 8.714], [6.205, 5.38, 8.693], [-0.003, -0.002, 8.7], [-1.908, 4.053, 8.712], [-1.42, 6.741, 8.706], [2.844, 1.338, 8.694], [0.474, 2.683, 8.695], [0.967, 5.395, 8.694], [5.259, -0.006, 8.693], [3.337, 4.041, 8.704], [5.226, 7.451, 10.833], [-0.908, 1.964, 10.866], [7.095, 3.452, 10.967], [-2.898, 6.087, 10.856], [1.422, 0.761, 10.882], [-0.493, 4.677, 10.827], [0.004, 7.324, 10.866], [4.313, 2.0, 10.813], [1.982, 3.324, 10.861], [2.315, 6.117, 10.881], [6.696, 0.604, 10.861], [4.786, 4.778, 10.874], [8.976, 3.422, 12.796], [3.002, 4.693, 12.79], [5.947, 1.984, 12.79], [-1.716, 7.411, 12.785]], "held_atoms": [0, 1, 2, 3, 4, 5, 6, 7, 8, 9, 10, 11, 12, 13, 14, 15, 16, 17, 18, 19, 20, 21, 22, 23], "kicked_atoms": [60], "direction_of_the_kick": [0, 0, 1], "moves_of_over_0.2_Å_by_the_end_of_the_trial_at_4.457_eV": {"Cl 60": [0.1, -0.05, 3.07]}}, "run_times": ["r²SCAN relaxation in VASP (64 atoms): 998 s on 32 vCPUs (Intel Xeon).", "single point in VASP (r²SCAN), 7 runs (63 to 64 atoms): 231 to 841 s each on 32 vCPUs (AMD EPYC, Intel Xeon).", "single points of a free atom or molecule in VASP, in several spin states (r²SCAN) (1 atoms): 31 s on 16 vCPUs (AMD EPYC).", "a leg of a r²SCAN trajectory in VASP, 7 runs (64 atoms): 377 to 6,824 s each on 32 vCPUs (AMD EPYC, Intel Xeon).", "single points in VASP (r²SCAN, r²SCAN+rVV10, PBEsol, RPBE), 2 runs (63 to 64 atoms): 354 to 382 s each on 32 vCPUs (AMD EPYC).", "single points of a free atom or molecule in VASP, in several spin states (r²SCAN, r²SCAN+rVV10, PBEsol, RPBE) (1 atoms): 41 s on 16 vCPUs (AMD EPYC).", "r²SCAN single point in VASP, with Bader's charges by critic2 (64 atoms): 367 s on 32 vCPUs (Intel Xeon)."]}